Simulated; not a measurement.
{"film": "amorphous In–Ga–Zn oxide (In:Ga:Zn = 5:1:6)", "defect": "one or two trapped holes", "series": "Trapped holes in amorphous In–Ga–Zn oxide (In:Ga:Zn = 5:1:6), from site to site", "method": "Plane-wave PAW DFT in our DFT code, at the one k-point (¼, ¼, ¼) and at the film's own fixed lattice. r²SCAN found the structures, with the middle of a smooth cutoff at 330 eV in the searches and then at 540 eV. HSE06, DD-PBE0 and HISS are single points at those structures, at 510 eV. DD-PBE0 has 1/ε∞ = 0.256 of exact exchange, by the film's calculated ε∞, and HISS is a double range-separated hybrid. An even number of electrons was relaxed without spin, and then tested for a lower magnetic state in r²SCAN, but not in the hybrids. \"HSE06, relaxed\" is no single point, but has each structure converged again in HSE06. At each charge DFT relaxed starting structures about the site. Where a first round of those gave a form of the wanted sort, with an even number of electrons, a learned potential proposed more. The lowest form of that sort was taken, which needn't be the lowest in the cell. Where hops were searched, it then settled, step by step, into any lower minimum that it reaches with its charge kept, either over less than 0.2 eV or, if that minimum is no hop away, by a way no higher than its lowest hop. The film wasn't annealed about it. No atom comes or goes, and charge 0 is the perfect film. At +2 two O are bonded, as a peroxide. The first starts lay within about 3.5 Å of the chosen O, and were followed wherever they relaxed to. At +1 one hole is trapped, within 4.2 Å of the chosen O, and may lie on other atoms. A single hole counts as trapped if two atoms have at least 0.45 of its spin in r²SCAN, by Hirshfeld's moments. r²SCAN tends to spread a hole, and to distort the film too little about it. It may find none where a hybrid would, and the hybrids' single points may bind one too weakly. That, or a missed form, would make the correlation energy U too low. So a hole was also relaxed in HSE06 directly, with the metals pushed back from one O near the defect, and the spin set there. It began from r²SCAN's lowest minimum, or from the form with no hole, and r²SCAN's starts may include its result. In \"HSE06, relaxed\", levels and comparisons between sites take the lower of the two forms, unless that hole went over 4.2 Å away. Where it's over 0.1 eV the lower, those comparisons leave out the other methods' values that involve this charge, as a film's means always do. They leave out those values in every method where HSE06's hole didn't stay at the defect, and r²SCAN's lies over 0.2 eV above one that spread or went elsewhere. A formation energy has the Fermi level at the same method's conduction edge and has Kumagai and Oba's correction for a charge's images. A level (q/q′) is the Fermi level at which those charges' lowest forms tie. Unless they say otherwise, levels are counted from the same method's conduction edge in the perfect cell, with its atoms at rest, so a positive one is in the band. The valence edge is that cell's highest filled level, and a level under it means that the holes would rather be in the band. Two charges' forms may lie at different places, and what is calculated from both then includes the energy of that move. The edges are from a 2×2×2 mesh through Γ. Electrons that spread over more than a quarter of the atoms are the band's, and give no value. Atoms' charges and spins, lengths and harmonic wavenumbers are r²SCAN's, the last with all but the defect's own atoms held. A free energy adds the ideal gases, those atoms' modes and an O₂'s spin states, less the chosen O's three modes for each O of the film that those atoms include or replace, and no other change in the film's vibrations or edges. To see whether the glass itself had relaxed, each of r²SCAN's forms was undone and relaxed, which can miss a gain. A form one hop away wasn't, and may include one. It's the end of a hop that was recorded, and others may end lower. In, Ga and Zn count as bonded to O, F or N within 2.65, 2.35 and 2.5 Å, and to Cl within 0.35 more. Two anions are bonded within 2.1 Å, or 2.3 with Cl. A metal's count of O leaves out an added O₂. Its bond to O is broken or made if it passes that length by 0.15 Å on both sides. Coordinates are in Å from the middle of the defect's anions, or from the O that has most of a lone hole, as are a form's distances to the chosen site and to other forms. The film's change leaves out any atom that is added or taken out, with its bonds.", "film's_making": "The film is modelled by 7 cubic, periodic and stoichiometric cells of 162 atoms, with no surface and no hydrogen of their own. A learned potential cooled each from a melt, at 10 K/ps from 1,900 to 700 K, at no pressure. 1 more of this film's cells was dropped for beginning to crystallise. r²SCAN relaxed the cells to zero pressure, though a cube keeps a shear stress of about 1 GPa, and aged them: it put a vacancy (neutral, and +2) or a proton at each O, or a hydride beside each metal atom, relaxed, undid that and relaxed again, and kept any form that was over 0.04 eV lower with no O–O or metal–metal bond. A wider search can still find lower ones. A sputtered or ALD film isn't made so, and its structure may differ.", "known_errors": "At 30 sites of ten such defects in three compositions, r²SCAN's search was repeated with up to twice the starts and other random shakes. Of their 55 forms, 51 kept their energy within 0.05 eV. The other four differed by 0.3 to 0.5 eV (20 to 35% of r²SCAN's mean gap), two each way, so a search can miss a lower form. In cells four times as large, relaxed again in r²SCAN at the lower cutoff and with no new search, 55 formation energies moved by 0.13 eV, and 39 levels by 0.12 (root mean squares; both about 9% of that gap). Those of charged added O, of two holes and of two trapped electrons moved by up to 0.5. One lone hole spread further there. At the same structures, 16 r²SCAN levels differed in VASP by 0.04 eV, and 47 formation energies by 0.08 (root mean squares; 3 and 6% of that gap). From each method's conduction edge, 27 two-electron levels of added O, and of N, F or Cl in an O's place, lay on average 0.60 eV higher in r²SCAN than in the RPA with G₀W₀'s edge, and 0.42 higher in HSE06 (20 and 14% of G₀W₀'s gap). DD-PBE0's and HISS's differed from the RPA's by 2 and 4% of it (root mean squares).", "lab_check": "No energy or level of this defect in an amorphous film was compared with a measurement, so those and their trends with composition are unchecked. We found no sound measured energy of a peroxide of In, Ga or Zn. In crystals, the enthalpies of making Li₂O₂, SrO₂ and BaO₂ from their metals' oxides and O₂ were compared with measured ones, at 298 K and with r²SCAN's harmonic modes. HSE06's were too high by 0.29 eV for each added O (a root mean square; 49% of their size), which misses our bar of 0.2 eV, DD-PBE0's by 49%, HISS's by 41% and r²SCAN's by 27%. HSE06's changes between metals were off by 17% of the measured changes, within our bar of 50%. In crystalline β-Ga₂O₃ a spin resonance is put down to a hole that traps itself on one O, though that is disputed. r²SCAN's search found none there, which is a miss. HSE06's direct relaxation was added after that, and so doesn't count, but traps one, with its level 0.14 eV (3% of the gap) over the valence edge. HSE06's gap of amorphous InGaZnO₄ is 21% under measured ones, and DD-PBE0's and HISS's are 8 to 9% over.", "cell": {"atoms": "In30 Ga6 Zn36 O90", "side_Å": 12.78, "film's_density_g/cm³": 6.14}, "site": "cell 5, site 144, an O that was chosen for having the largest share of its cell's highest filled level in r²SCAN", "that_O_in_the_perfect_film": {"its_metals_(and_how_many_O_each_has)": "Ga at 1.88 Å (5 O), Zn at 2.00 Å (4 O), In at 2.15 Å (6 O), Zn at 2.17 Å (5 O)", "Bader_charge_e": -1.3, "electron's_potential_energy_over_the_mean_at_O_eV": 0.09, "atoms_within_3.5_Å_of_it_xyz": "O 0.00 0.00 0.00; Ga 0.16 -1.01 -1.57; Zn -1.54 -0.72 1.06; In 1.60 -0.88 1.13; Zn -0.87 1.74 -0.96; O -0.94 0.41 -2.44; O 1.40 -2.27 -0.47; O -2.90 -0.03 -0.26; O -0.88 2.68 0.83; O 1.99 0.92 2.15; O -0.91 -2.51 -1.74; O 0.35 -1.43 2.85; O -1.88 0.36 2.68; O 1.30 -0.77 -3.05; O 3.40 -0.15 -0.18; O -1.98 -2.62 1.04"}, "cell's_gap_eV": {"r²SCAN": 1.11, "HSE06": 2.16, "DD-PBE0": 2.91, "HISS": 3.03, "HSE06, relaxed": 2.22}, "calculated_static_permittivity_in_the_correction": 13.6, "charges": [{"charge": "+2", "starting_structures": "58, of which 4 shared their charge with a band, or had no bond to hold it", "it_is": "a peroxide ion", "bonds": ["O–O at 1.490 Å"], "its_anions": [{"atom": "O", "its_metals_(and_how_many_O_each_has)": "Zn at 1.98 Å (5 O), In at 2.23 Å (6 O)", "Bader_charge_e": -0.67}, {"atom": "O", "its_metals_(and_how_many_O_each_has)": "Ga at 1.92 Å (4 O), In at 2.23 Å (5 O)", "Bader_charge_e": -0.72}], "from_the_chosen_site_Å": 3.78, "film's_change": {"furthest_move": "O by 2.85 Å", "move_over_0.5_Å": "8 O and 3 Zn", "bonds_broken": "5 In–O, 1 Ga–O and 6 Zn–O", "bonds_made": "5 In–O, 2 Ga–O and 6 Zn–O"}, "atoms_within_3.5_Å_xyz": "O -0.23 0.36 -0.61; O 0.23 -0.36 0.61; Zn -0.50 2.19 0.10; Ga -1.13 -0.24 1.95; In 2.21 0.30 1.40; O -2.06 1.15 1.23; In 0.81 0.36 -2.59; O 1.68 2.25 0.64; O 2.70 -1.29 0.14; O -1.70 -1.98 1.88; In -1.95 -2.60 -0.10; Zn 1.77 -2.53 -1.10; O 0.86 -1.83 -2.72; O -0.02 -3.41 -0.65", "its_own_atoms'_wavenumbers_cm⁻¹": [844, 540, 451, 287, 266, 224], "formation_energy_eV": {"r²SCAN": 2.25, "HSE06": 2.62, "DD-PBE0": 3.29, "HISS": 3.66, "HSE06, relaxed": 2.68}, "of_which_the_images'_correction_in_r²SCAN_eV": 0.4}, {"charge": "+1", "starting_structures": "12, of which 11 spread the hole over many atoms and 1 trapped their charge on other atoms", "no_form_in_r²SCAN": "r²SCAN found none here.", "the_hole_as_it_relaxed_in_HSE06_directly,_with_that_method's_lengths_and_spins": {"atoms_with_at_least_0.1_of_the_hole's_spin": [{"atom": "O", "its_metals_(and_how_many_O_each_has)": "Zn at 1.99 Å (4 O), Zn at 2.03 Å (6 O), In at 2.22 Å (6 O), Ga at 2.30 Å (5 O)", "spin": 0.41}, {"atom": "O", "its_metals_(and_how_many_O_each_has)": "Zn at 2.04 Å (4 O), Zn at 2.05 Å (6 O), In at 2.14 Å (5 O), In at 2.56 Å (5 O)", "spin": 0.41, "from_the_first_Å": 2.51}], "from_the_chosen_site_Å": 2.81, "from_the_other_charges'_forms_Å": {"+2": 3.6}, "film's_change": {"furthest_move": "Zn by 0.19 Å"}, "formation_energy_eV": {"HSE06, relaxed": 1.95}}}], "levels_from_the_conduction_edge_eV": {"(+2/0)": {"r²SCAN": -1.12, "HSE06": -1.31, "DD-PBE0": -1.65, "HISS": -1.83, "HSE06, relaxed": -1.34}, "(+2/+1)": {"HSE06, relaxed": -0.73}, "(+1/0)": {"HSE06, relaxed": -1.95}}, "those_levels_over_the_valence_edge_eV": {"(+2/0)": {"r²SCAN": -0.02, "HSE06": 0.85, "DD-PBE0": 1.26, "HISS": 1.2, "HSE06, relaxed": 0.88}, "(+2/+1)": {"HSE06, relaxed": 1.48}, "(+1/0)": {"HSE06, relaxed": 0.27}}, "correlation_energy_U,_the_second_electron's_level_less_the_first's_eV": {"HSE06, relaxed": -1.22}, "notes": ["At charge +2, the film doesn't go back once the defect is undone, but in r²SCAN stays 0.31 eV over where it began.", "In r²SCAN the level (+2/0) is under the valence edge, so that charge's holes would rather be in the band."], "note_on_the_runs": "A run of rough relaxations has up to four, with the time of all and the steps of the longest.", "run_times": ["rough r²SCAN relaxations of a search, in our DFT code, 35 runs (162 atoms): 115 to 2,199 s each on 4 vCPUs (AMD EPYC, Intel Xeon).", "relaxations with a learned potential, and not DFT (162 atoms): 7 s on one shared H100.", "r²SCAN relaxation and single point, in our DFT code, 2 runs (162 atoms): 168 to 201 s each on 8 vCPUs (AMD EPYC).", "single points in HSE06, DD-PBE0, HISS, with the search for lower states, in our DFT code (162 atoms): 36 s on one H100.", "HSE06 relaxation and single point, in our DFT code, 2 runs (162 atoms): 24 to 91 s each on one H100.", "r²SCAN force constants by finite differences, in our DFT code, 2 runs (162 atoms): 237 to 351 s each on 8 vCPUs (AMD EPYC).", "r²SCAN relaxation and single point, in our DFT code (162 atoms): 17 s on one H200.", "rough r²SCAN relaxations of a search, in our DFT code (162 atoms): 46 s on 8 vCPUs (AMD EPYC).", "single points in HSE06, DD-PBE0, HISS, with the search for lower states, in our DFT code (162 atoms): 48 s on one H200.", "HSE06 relaxation and single point, in our DFT code (162 atoms): 26 s on one H200.", "single points in r²SCAN, HSE06, DD-PBE0, HISS, with the search for lower states, in our DFT code (162 atoms): 128 s on one H200.", "single points in HSE06, with the search for lower states, in our DFT code (162 atoms): 34 s on one H200."]}